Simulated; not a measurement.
{"formula": "Hf2C", "space_group": "R-3m", "property": "electric field gradients and quadrupole couplings", "method": {"name": "r²SCAN", "program": "dft", "known_error": "In our tests on 74 crystals, 83 quadrupole couplings of various elements lay typically 10% from the measured ones, and within 25% four times in five, though small ones can be far off."}, "notes": ["The gradients are for atoms at rest. Vzz is the tensor's principal value of largest size. A coupling is the size of eQVzz/h, for the isotope's tabulated quadrupole moment Q (Stone, IAEA, INDC(NDS)-0833, 2021).", "Spin–orbit coupling is left out, which can move the gradients at and beside Hf. In our tests it moved some heavy elements' by next to nothing, and Bi's in Bi₂Se₃ by over half."], "caution": "Some of these results are doubtful; see the notes after them.", "values": {"sites": {"Hf": {"Vzz_1e21_V_per_m2": 1.08, "asymmetry": 0.0, "Vzz_axis": "along c", "isotope": "177Hf", "quadrupole_coupling_size_MHz": 88.1, "highest_NQR_line_MHz": 18.9}, "C": {"Vzz_1e21_V_per_m2": 0.71, "asymmetry": 0.0}}}, "structure": {"cell": {"a": 3.287, "c": 15.724}, "sites": [["Hf", "6c", 0, 0, 0.2546], ["C", "3a", 0, 0, 0]], "relaxed_in": "r²SCAN", "starting_structure": "a calculated one from the Open Quantum Materials Database"}, "ground_state": {"method": "r²SCAN", "program": "dft", "energy_above_hull_meV_per_atom": 38, "magnetic_order": "none"}, "notes_on_the_results": {"notes": ["At C, a coarser mesh of k-points may change the gradient by up to a quarter, or by 0.04 × 10²¹ V/m² where it is small.", "The remaining notes are on the crystal's structure and ground state.", "Another structure of this formula, one built by analogy with a form of Ti₂C, in space group Fd-3m, lies 30 meV per atom below the crystal."]}, "run_times": {"this_property": ["r²SCAN single point with electric field gradients (3 atoms, 19,652 k-points): 30 s on 16 vCPUs (Intel Xeon).", "r²SCAN single point with electric field gradients (3 atoms, 8,788 k-points): 42 s on 4 vCPUs (AMD EPYC).", "Together these used 11 vCPU-minutes."]}}